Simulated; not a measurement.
{"formula": "YSc2ZrN4", "space_group": "P2/m", "property": "electric field gradients and quadrupole couplings", "method": {"name": "r²SCAN", "program": "dft", "known_error": "In our tests on 74 crystals, 83 quadrupole couplings of various elements lay typically 10% from the measured ones, and within 25% four times in five, though small ones can be far off."}, "notes": ["The gradients are for atoms at rest. Vzz is the tensor's principal value of largest size. A coupling is the size of eQVzz/h, for the isotope's tabulated quadrupole moment Q (Stone, IAEA, INDC(NDS)-0833, 2021). A site's number counts its element's sites in the structure's order."], "caution": "Some of these results are doubtful; see the notes after them.", "structure": {"cell": {"a": 5.633, "b": 3.265, "c": 5.673, "beta": 109.44}, "sites": [["Y", "1a", 0, 0, 0], ["Sc", "1e", 0.5, 0.5, 0], ["Sc", "1g", 0.5, 0, 0.5], ["Zr", "1f", 0, 0.5, 0.5], ["N", "2m", 0.253, 0, 0.7423], ["N", "2n", 0.2582, 0.5, 0.2634]], "relaxed_in": "r²SCAN", "starting_structure": "a calculated one from the Alexandria database"}, "values": {"sites": {"Y": {"Vzz_1e21_V_per_m2": -1.48, "asymmetry": 0.52}, "Sc1": {"Vzz_1e21_V_per_m2": 0.52, "asymmetry": 0.82, "Vzz_axis": "at 63° to its shortest bond (to N)", "isotope": "45Sc", "quadrupole_coupling_size_MHz": 2.75, "highest_NQR_line_MHz": 0.547}, "Sc2": {"Vzz_1e21_V_per_m2": -0.49, "asymmetry": 0.32, "Vzz_axis": "along b", "isotope": "45Sc", "quadrupole_coupling_size_MHz": 2.59, "highest_NQR_line_MHz": 0.55}, "Zr": {"Vzz_1e21_V_per_m2": -1.81, "asymmetry": 0.12, "isotope": "91Zr", "quadrupole_coupling_size_MHz": 7.72, "highest_NQR_line_MHz": 2.31}, "N1": {"Vzz_1e21_V_per_m2": -0.84, "asymmetry": 0.04, "isotope": "14N", "quadrupole_coupling_size_MHz": 0.414, "highest_NQR_line_MHz": 0.315}, "N2": {"Vzz_1e21_V_per_m2": 0.77, "asymmetry": 0.11, "isotope": "14N", "quadrupole_coupling_size_MHz": 0.379, "highest_NQR_line_MHz": 0.294}}}, "ground_state": {"method": "r²SCAN", "program": "dft", "energy_above_hull_meV_per_atom": 44, "magnetic_order": "none"}, "notes_on_the_results": {"notes": ["At Y, Zr, N1 and N2, a coarser mesh of k-points may change the gradient by up to a quarter, or by 0.04 × 10²¹ V/m² where it is small.", "Where the asymmetry is near 1, Vzz's sign and axis say little."]}, "run_times": {"this_property": ["r²SCAN single point with electric field gradients, 2 runs (8 atoms): 16 s (3,888 k-points) and 23 s (1,936 k-points) on 16 vCPUs."]}}